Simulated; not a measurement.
{"formula": "Ti3O5(SO3)", "space_group": "P1", "property": "effective masses", "method": {"name": "r²SCAN+U without spin–orbit coupling or phonons, as the bare bands' conductivity masses, averaged over each edge's carriers at 300 K", "program": "The DFT code and BoltzTraP2 26.3.1"}, "notes": ["A carrier's mass is the harmonic mean over directions.", "The distance to the next band is the least at one k-point, among the states within 0.1 eV of the edge.", "Coordinates of k are in the reciprocal axes of the conventional cell.", "The remaining notes are on the crystal's structure and ground state.", "In our tests on oxides, the gap in r²SCAN with a U missed measured ones by 0.5 eV on average, and was about as often too wide as too narrow."], "caution": "Some of these results are doubtful; see the notes after them.", "values": {"electron_mass_mₑ": 3.2, "electron_masses_by_direction_mₑ": {"at 20° from the normal to the ab plane": 2.0, "at 12° from [1−10]": 3.1, "at 16° from [110]": 7.7}, "electron_density_of_states_mass_mₑ": 3.3, "effective_density_of_conduction_states_at_300_K_per_cm3": 1.5e+20, "conduction_bottom_at": "zone-boundary point k = (0.5, 0.5, 0)", "distance_to_the_next_conduction_band_eV": 0.19, "hole_mass_mₑ": 8.9, "hole_masses_by_direction_mₑ": {"at 14° from a": 5.3, "at 15° from the normal to the ab plane": 12, "at 5° from the normal to the ac plane": 15}, "hole_density_of_states_mass_mₑ": 11, "effective_density_of_valence_states_at_300_K_per_cm3": 9.5e+20, "valence_top_at": "near k = (0.06, −0.35, 0.49)", "distance_to_the_next_valence_band_eV": 0.68}, "structure": {"cell": {"a": 5.14, "b": 5.273, "c": 6.255, "alpha": 86.02, "beta": 78.23, "gamma": 68.89}, "sites": [["Ti", "1a", 0, 0, 0], ["Ti", "1a", 0.1986, 0.9454, 0.5166], ["Ti", "1a", 0.451, 0.3353, 0.7093], ["S", "1a", 0.7917, 0.5389, 0.2192], ["O", "1a", 0.0898, 0.9064, 0.2694], ["O", "1a", 0.2304, 0.7107, 0.7821], ["O", "1a", 0.2583, 0.1803, 0.9127], ["O", "1a", 0.3558, 0.202, 0.4859], ["O", "1a", 0.5664, 0.6159, 0.4375], ["O", "1a", 0.6921, 0.3523, 0.1011], ["O", "1a", 0.7223, 0.7969, 0.084], ["O", "1a", 0.8365, 0.135, 0.705]], "relaxed_in": "r²SCAN+U (U = 1.4 eV on Ti)", "starting_structure": "a calculated one from the Alexandria database"}, "ground_state": {"method": "r²SCAN+U", "program": "dft", "energy_above_hull_meV_per_atom": 128, "magnetic_order": "none"}, "notes_on_the_results": {"on_the_method": {"known_error": "We have no test on bands as narrow as its electrons' and holes', whose masses depend strongly on the functional and the U, and whose real carriers often hop as small polarons."}}, "run_times": {"this_property": ["r²SCAN+U single point with band energies, 5 runs (12 atoms, 280 k-points): from 13 s (bands at 320 k-points) to 40 s (bands at 301 k-points) on 16 vCPUs, summing to 2.0 min.", "BoltzTraP2, band interpolation and Boltzmann transport (12 atoms, 4 bands, 442 irreducible k-points): 5 s on 4 vCPUs (Intel Xeon).", "Together these used 33 vCPU-minutes."]}}